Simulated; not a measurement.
{"formula": "Ba2NiRhO6", "space_group": "Fm-3m", "property": "effective masses", "method": {"name": "r²SCAN+U without spin–orbit coupling or phonons, as the bare bands' conductivity masses, averaged over each edge's carriers at 300 K", "program": "The DFT code and BoltzTraP2 26.3.1"}, "notes": ["The distance to the next band is the least at one k-point, among the states within 0.1 eV of the edge.", "The masses are averaged over magnetic domains.", "The moments are held in their order, which a real crystal may have lost at 300 K. Another order, even of nearly the same energy, can halve or double a heavy mass.", "The magnetic cell is 4 times as large as the crystal's primitive cell. That folds the bands, so the next band can be the same one, brought from another wavevector.", "These masses can depend strongly on the U, and with the same U two codes differed by a quarter in one of our tests. Real carriers in such a crystal may hop as small polarons, which are left out.", "The remaining notes are on the crystal's structure and ground state.", "r²SCAN+U can choose the wrong magnetic order, or give one to a crystal that really has none."], "caution": "Some of these results are doubtful; see the notes after them.", "values": {"electron_mass_mₑ": 5.0, "electron_density_of_states_mass_mₑ": 10, "effective_density_of_conduction_states_at_300_K_per_cm3": 8.3e+20, "distance_to_the_next_conduction_band_of_its_spin_eV": 0.0, "hole_mass_mₑ": 2.3, "hole_density_of_states_mass_mₑ": 3.0, "effective_density_of_valence_states_at_300_K_per_cm3": 1.3e+20, "distance_to_the_next_valence_band_of_its_spin_eV": 0.01}, "structure": {"cell": {"a": 8.026}, "sites": [["Ba", "8c", 0.25, 0.25, 0.25], ["Ni", "4a", 0, 0, 0], ["Rh", "4b", 0.5, 0.5, 0.5], ["O", "24e", 0.2581, 0, 0]], "relaxed_in": "r²SCAN+U (U = 2.4 eV on Ni)", "starting_structure": "a calculated one from the Alexandria database"}, "ground_state": {"method": "r²SCAN+U", "program": "dft", "energy_above_hull_meV_per_atom": 19, "magnetic_order": "antiferromagnetic"}, "notes_on_the_results": {"notes": ["The gap of these bands, 0.52 eV, is well under HSE06's, 1.24, but HSE06 can overstate the gaps of such compounds, so either may be the nearer.", "The real crystal may be a metal, without these band edges.", "The remaining notes are on the crystal's structure and ground state.", "In its magnetic order, a distortion shifts atoms by up to 0.01 Å, which is averaged out in the structure that is given.", "The crystal has moments on Rh, which has no U, and in our tests on such compounds the gap in r²SCAN+U was typically a third of HSE06's.", "The ground state leaves out spin–orbit coupling, which is strong on Rh, and can change or remove the moments, and with them the order and any gap."], "on_the_method": {"known_error": "We have no test on magnets or on bands as narrow as its electrons', whose masses depend strongly on the functional and the U, and whose real carriers often hop as small polarons."}}, "run_times": {"this_property": ["r²SCAN+U single point with band energies, 8 runs (40 atoms, 128 k-points, spin-polarised): from 34 s (bands at 2 k-points) to 2.7 min (bands at 254 k-points) on 16 vCPUs (AMD EPYC), summing to 15 min.", "BoltzTraP2, band interpolation and Boltzmann transport (40 atoms, 38 bands, 347 irreducible k-points): 11 s on 4 vCPUs (AMD EPYC).", "Together these used 4.1 vCPU-hours."]}}